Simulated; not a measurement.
{"formula": "Hf4IrSi", "space_group": "P4/mcc", "property": "plasma frequency and Fermi velocity", "method": {"name": "r²SCAN", "program": "The DFT code and BoltzTraP2 26.3.1", "known_error": "In our tests on 28 metals, its plasma frequencies missed the measured ones by 13% in the median and were mostly too high, most of all in the magnets Fe and FeSn, at 1.7 and 2.6 times the measured."}, "notes": ["BoltzTraP2 interpolated the bands from 576 irreducible k-points. The sums over the Fermi surface are at 300 K, without spin–orbit coupling. The plasma frequency is Drude's, unscreened. All electrons are taken to have one mean free path λ, which isn't calculated. Correlations that make electrons heavier are left out."], "values": {"plasma_frequency_eV": 2.55, "rms_fermi_velocity_1e5_m_per_s": 2.04, "resistivity_times_mean_free_path_1e-16_ohm_m2": 17.5, "lowest_plasma_frequency_eV": 2.28, "highest_plasma_frequency_eV": 3.02, "resistivity_times_mean_free_path_along_best_axis_1e-16_ohm_m2": 13.7, "resistivity_times_mean_free_path_along_worst_axis_1e-16_ohm_m2": 20.4}, "structure": {"cell": {"a": 6.499, "c": 5.457}, "sites": [["Hf", "8m", 0.1616, 0.3353, 0], ["Ir", "2a", 0, 0, 0.25], ["Si", "2c", 0.5, 0.5, 0.25]], "relaxed_in": "r²SCAN", "starting_structure": "a calculated one from the Alexandria database"}, "ground_state": {"method": "r²SCAN", "program": "dft", "energy_above_hull_meV_per_atom": 94, "magnetic_order": "none"}, "notes_on_the_results": {"notes": ["The plasma frequency is 2.28 eV in the ab plane and 3.02 along c, with a root mean square of 2.55. On their own k-mesh, these sums have 1.15 states per eV and atom at the Fermi level.", "The resistivity times λ is 20.4 × 10⁻¹⁶ Ω m² in the ab plane and 13.7 along c, with a harmonic mean of 17.5."]}, "run_times": {"this_property": ["r²SCAN single point with band energies (12 atoms, 180 k-points, bands at 42 k-points): 13 s on 4 vCPUs (AMD EPYC).", "r²SCAN single point with band energies, 6 runs (12 atoms, 180 k-points): from 10 s (bands at 100 k-points) to 1.8 min (bands at 576 k-points) on 16 vCPUs, summing to 4.2 min.", "BoltzTraP2, band interpolation and Boltzmann transport, 4 runs (12 atoms, 7 bands): from 3 s (42 irreducible k-points) to 5 s (576 irreducible k-points) on 4 vCPUs (Intel Xeon), summing to 15 s.", "Together these used 69 vCPU-minutes."]}}